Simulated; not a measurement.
{"formula": "Cr3Ga", "space_group": "Pm-3n", "property": "relaxed structure and ground state", "method": {"name": "r²SCAN+D4", "program": "dft", "in_general": "The crystal is relaxed with density functional theory in a plane-wave PAW code, using r²SCAN+D4, with spin. That is r²SCAN, a meta-GGA functional, with the D4 correction for dispersion forces. DFT starts from a learned potential's guess (PET-MAD or PET-OMat) where that lies near the starting structure, and from the starting structure too where the guess goes far. A few collinear magnetic orders are tried wherever a moment survives, and the relaxation keeps the starting symmetry unless such an order lowers it. All this is at 0 K, for perfectly ordered crystals, without zero-point energy, spin–orbit coupling or a Hubbard U. D4 adds an attraction between pairs of atoms, whose strength goes by their elements, their numbers of neighbours and their estimated charges, and a term for triples. For many elements the pairs' strength can change abruptly with the number of neighbours, which put steps of up to 40 meV per atom in the energies of their measured crystals as we scaled the cells. Such steps turned up with Be, Na, Mg, K, Ca, Cr, Mn, Fe, Co, Ni, Rb, Sr, Tc, Ru, Pd, In, Sn, Cs, Ba, Eu, Re, Os, Tl and Pb, though seldom with some of them. Smaller ones, of up to about 7 meV per atom, also turned up with some of the other elements, most often Mo and W.", "caveats": ["In our tests, without D4, r²SCAN made most magnetic metals' net moments too large, a few by over half. A weak moment can be several times too large, and even a large one may not be real.", "r²SCAN puts the magnetic metals Cr, Fe and Co too low in energy beside many of their compounds, so one that has been made can seem unstable, most of all where that element is among its competing phases. In our tests, the formation energies of CoSb, Co₂P, Zr₂Co, HfCo₂, FeGe, FeSi and Cr₃Si lay about 0.1 to 0.2 eV per atom above measured ones, but those of Pt's alloys with Cr or Fe (CrPt₃, FePt, FePt₃ and Fe₃Pt) lay about as far below."]}, "notes": ["r²SCAN puts the magnetic metals Cr, Fe and Co too low in energy beside many of their compounds, so one that has been made can seem unstable, most of all where that element is among its competing phases. In our tests, the formation energies of CoSb, Co₂P, Zr₂Co, HfCo₂, FeGe, FeSi and Cr₃Si lay about 0.1 to 0.2 eV per atom above measured ones, but those of Pt's alloys with Cr or Fe (CrPt₃, FePt, FePt₃ and Fe₃Pt) lay about as far below.", "In our tests, without D4, r²SCAN made most magnetic metals' net moments too large, a few by over half. A weak moment can be several times too large, and even a large one may not be real.", "The dispersion term of r²SCAN+D4 can change abruptly with an atom's number of neighbours. As we scaled measured crystals' cells, this put steps of up to 41 meV per atom in the energies of some with Cr. We didn't check this crystal or its elements' references for such a step. One could make its cell and energy wrong."], "values": {"volume_Å3_per_atom": 14.12, "density_g_per_cm3": 6.63, "formation_energy_eV_per_atom": -0.008, "band_gap_eV": 0.0, "magnetic_order": "antiferromagnetic", "net_spin_moment_μB_per_formula_unit": 0.0, "largest_atomic_spin_moment_μB": 2.91}, "structure": {"cell": {"a": 4.834}, "sites": [["Cr", "6c", 0.25, 0, 0.5], ["Ga", "2a", 0, 0, 0]], "relaxed_in": "r²SCAN+D4", "starting_structure": "a measured one from the Crystallography Open Database", "before_relaxation": {"space_group": "Pm-3n", "cell": {"a": 4.652}, "sites": [["Cr", "6c", 0.25, 0, 0.5], ["Ga", "2a", 0, 0, 0]]}}, "measured": ["Measured at an unlisted temperature: a = 4.652 Å (Girgis, Journal of the Less-Common Metals 65, 1, 1979; COD 1524415). The relaxed volume is 12.2% larger."], "notes_on_the_results": {"notes": ["Relaxed Cr₃Ga: space group Pm-3n, 8 atoms in the primitive cell, 14.12 Å³ per atom, 6.63 g/cm³", "Neighbours: Cr has 10 Cr (2 at 2.42 and 8 at 2.96 Å) and 4 Ga at 2.70 Å. Ga has 12 Cr at 2.70 Å [icosahedron].", "Formation energy: −0.008 eV per atom, from antiferromagnetic bcc Cr (space group Im-3m) and α-Ga (space group Cmce).", "Magnetism: antiferromagnetic, with no net moment. Spins are opposed in all of the Cr–Cr pairs at 2.42 Å and in half at 2.96 Å. The spins form alternating (111) layers, 1.4 Å apart. The moments within atomic spheres, whose radii are about 0.4 of each atom's shortest bond and so grow with it, are Cr ±2.91 μB.", "This is the lowest state found from 25 collinear starts. On one structure close to the final one, rougher runs with fewer k-points give the states these energies in meV per Cr, by the share of Cr–Cr pairs that are opposed: this order (all at 2.42 Å and half at 2.96 Å), −506; 2/3 at 2.42 Å and 2/3 at 2.96 Å, −378; half at 2.42 Å and half at 2.96 Å, −172; 1/3 at 2.42 Å and 1/3 at 2.96 Å (1.8 to 2.4 μB on Cr), −55; parallel (0.1 μB on Cr), 0. With each relaxed and with the full k-points, this state lies 169 meV per Cr below the state without moments. The list leaves out further states, from −54 up.", "This order strains the crystal by up to 0.2% and shifts atoms by up to 0.09 Å, which is averaged out in the structure above.", "Band gap (r²SCAN+D4): none, so it is a metal. The density of states at the Fermi level, averaged over about 0.1 eV, is 0.41 per eV per atom."]}, "run_times": {"this_calculation": ["r²SCAN+D4 single point, 23 runs: from 6 s (8 atoms, 500 k-points, light settings) to 49 s (16 atoms, 250 k-points, spin-polarised, light settings) on 4 vCPUs, summing to 7.0 min.", "r²SCAN+D4 single point, 11 runs (spin-polarised): from 6 s (16 atoms, 5×5×5 k-mesh, light settings) to 41 s (16 atoms, 384 k-points) on 16 vCPUs, summing to 2.8 min.", "r²SCAN+D4 relaxation, 2 runs (8 atoms, 500 k-points): 9 s (2 steps) and 21 s (6 steps) on 4 vCPUs (Intel Xeon).", "r²SCAN+D4 relaxation, 8 runs (spin-polarised): from 8 s (8 atoms, 500 k-points, 5 steps) to 37 s (8 atoms, 500 k-points, 14 steps) on 16 vCPUs, summing to 2.5 min.", "r²SCAN+D4 single point with band energies (8 atoms, 864 k-points, bands at 213 k-points, spin-polarised): 18 s on 16 vCPUs (AMD EPYC).", "Together these used 2.0 vCPU-hours."]}}